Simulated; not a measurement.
{"formula": "CeMoN3", "space_group": "Pnma", "property": "band gap", "method": {"name": "HSE06, without phonons or spin–orbit coupling", "program": "dft", "known_error": "In our tests HSE06 closed several narrow gaps, of up to 0.3 eV, and an optical one of 0.75 eV. A zero can also be false where the real crystal has a lower symmetry."}, "notes": ["The calculation keeps the crystal's symmetry, so it could miss a gap that needs orbitals or charges to order, or atoms to pair.", "The remaining notes are on the crystal's structure and ground state.", "r²SCAN leaves the 4f electron of trivalent Ce at the Fermi level, which can make an insulator a metal. A partly filled 4f shell has several states in r²SCAN, and a calculation can end in one that is up to 0.1 eV per atom above the lowest."], "structure": {"cell": {"a": 5.602, "b": 7.837, "c": 5.5}, "sites": [["Ce", "4c", 0.0497, 0.25, 0.4962], ["Mo", "4a", 0, 0, 0], ["N", "4c", 0.481, 0.25, 0.5784], ["N", "8d", 0.1979, 0.5407, 0.6969]], "relaxed_in": "r²SCAN", "starting_structure": "a guess, made by putting other elements into another crystal's structure, and relaxing or resizing it with learned potentials"}, "values": {"band_gap_eV": 0.0}, "ground_state": {"method": "r²SCAN", "program": "dft", "energy_above_hull_meV_per_atom": 0, "band_gap_eV": 0.0, "magnetic_order": "none"}, "run_times": {"this_property": ["HSE06 single point with band energies (20 atoms, 64 k-points, bands at 3 k-points): 2.3 min on 16 vCPUs (Intel Xeon).", "HSE06 single point (20 atoms, 64 k-points): 2.8 min on 16 vCPUs (Intel Xeon).", "Together these used 81 vCPU-minutes."]}}